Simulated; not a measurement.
{"formula": "Ce2P3N7", "space_group": "C2/c", "property": "Bader charges", "method": {"name": "r²SCAN, with Bader's analysis of the density", "program": "our DFT code", "known_error": "In our tests on over 100 crystals, our DFT code's and VASP's mean charges of an element differed by 0.01 e in the median, and by about 0.3 e at most, in perchlorates, where our DFT code's match a calculation with all the electrons."}, "notes": ["Sites are numbered by element in the order of the structure's list, and are given only where an element's atoms differ by 0.05 e or more.", "A Bader charge is not an oxidation state: in a salt it's usually smaller, and in an alloy it also counts how the atoms share the space.", "Our own script averages the atoms' charges, and gives any maximum of the density on a bond between two like atoms of a non-metal or metalloid to those atoms.", "The remaining notes are on the crystal's structure and ground state.", "r²SCAN leaves the 4f electron of trivalent Ce at the Fermi level, which can make an insulator a metal. A partly filled 4f shell has several states in r²SCAN, and a calculation can end in one that is up to 0.1 eV per atom above the lowest.", "Beside the open 4f shell of trivalent Ce, Eu or Yb, the gap in r²SCAN usually opens at the 4f levels, and was 4 to 8 times too narrow in our tests on five oxides.", "r²SCAN can choose the wrong magnetic order, or give one to a crystal that really has none."], "caution": "The crystal's structure or ground state is in some doubt; see the notes after the results.", "structure": {"cell": {"a": 7.816, "b": 10.282, "c": 7.803, "beta": 111.24}, "sites": [["Ce", "8f", 0.2255, 0.0405, 0.4803], ["P", "4e", 0, 0.743, 0.25], ["P", "8f", 0.1134, 0.2738, 0.1336], ["N", "4e", 0, 0.3464, 0.25], ["N", "8f", 0.0281, 0.3491, 0.9299], ["N", "8f", 0.1054, 0.1202, 0.1329], ["N", "8f", 0.177, 0.1621, 0.7723]], "relaxed_in": "r²SCAN", "starting_structure": "a calculated one from the Open Quantum Materials Database"}, "values": {"mean_charges_e": {"Ce": 2.05, "P": 3.57, "N": -2.12}, "charges_of_unlike_sites_e": {"P1": 3.61, "P2": 3.55, "N1": -2.17, "N2": -2.16, "N3": -2.0, "N4": -2.16}, "mean_basin_volumes_Å3": {"Ce": 18.3, "P": 3.5, "N": 14.2}}, "ground_state": {"method": "r²SCAN", "program": "our DFT code", "energy_above_hull_meV_per_atom": 0, "magnetic_order": "ferromagnetic", "kind_of_order_is_decided_in_this_method": false}, "notes_on_the_results": {"notes": ["The remaining notes are on the crystal's structure and ground state.", "The magnetic order is undecided, since the lowest states are too close to rank with confidence.", "The gap depends on the order: in r²SCAN and on the same k-points, another state, with a net moment of 1.0 μB per formula unit, has a gap that is 0.09 eV wider."]}, "run_times": {"this_property": ["Our DFT code, r²SCAN single point with Bader charges (24 atoms, 144 k-points, spin-polarised): 4.0 min on 16 vCPUs (Intel Xeon)."]}}